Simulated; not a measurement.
{"formula": "Ca3AsCl3", "space_group": "Pm-3m", "property": "point defect", "of": {"defect": "S on Cl's site"}, "method": {"name": "r²SCAN+rVV10 supercell at one k-point, searched from several starting structures in PBEsol, corrected for its size, and set against HSE06's band edges", "program": "VASP 6.6.1, with our DFT code for the band edges and the permittivity, and pydefect 0.10.1 for the correction", "known_error": "Twenty-four acceptors' levels were 0.26 eV from measured ones on average, and mostly too deep, and localised holes were up to 0.8 eV too deep; formation energies were 0.5 eV off for Schottky and Frenkel pairs, nearly all in halides, and a like calculation of neutral oxygen vacancies was 0.8 eV off."}, "notes": ["The remaining notes are on the crystal's structure and ground state.", "The gap in r²SCAN+rVV10 is typically 20 to 30% too narrow, by our tests."], "caution": "Some of these results are doubtful; see the notes after them.", "values": {"host_band_gap_eV": 2.73, "stable_charges": [0, -1], "further_charges_may_be_stable": true, "transition_levels": [{"charges": "0/-1", "above_valence_band_eV": 0.4, "below_conduction_band_eV": 2.33}], "formation_energy_with_fermi_level_at_valence_band_top_eV": {"0": 1.75, "-1": 2.15}, "formation_energy_with_fermi_level_in_mid_gap_eV": 0.79, "growth_for_these_energies": {"favours_the_defect": "most", "chemical_potentials_from_elements_at_0_K_eV": {"S": -2.49, "Cl": -2.97}, "in_equilibrium_with": ["solid CaS from the Materials Project", "solid CaAsCl (structure by analogy)"]}, "unpaired_electrons": {"0": 1, "-1": 0}}, "structure": {"cell": {"a": 5.716}, "sites": [["Ca", "3c", 0, 0.5, 0.5], ["As", "1b", 0.5, 0.5, 0.5], ["Cl", "3d", 0.5, 0, 0]], "relaxed_in": "r²SCAN+rVV10", "starting_structure": "a calculated one from the Materials Project"}, "ground_state": {"method": "r²SCAN+rVV10", "program": "our DFT code", "energy_above_hull_meV_per_atom": 0, "magnetic_order": "none"}, "notes_on_the_results": {"notes": ["Charges from +1 to −1 were calculated, in a supercell of 56 atoms whose images lie 11.4 Å apart. There, at one k-point, VASP relaxed six defect structures with PBEsol, and then, with r²SCAN+rVV10, the best at each charge that the defect held. A relaxation stops, often at its first step in the second functional, once it is predicted to gain under 4 meV more in the first or 8 meV in the second, and that gain is counted. One that runs out of steps may have up to 50 meV left. The size correction (after Kumagai and Oba) uses a static permittivity of 9.4.", "Aligned by the mean electrostatic potential, HSE06's valence-band top lies 0.29 eV below r²SCAN+rVV10's, and its conduction-band bottom 0.31 eV above r²SCAN+rVV10's, whose gap is 2.12 eV with the supercell's settings. Unless it is said below, a deep level stays put while those edges move, so its depth changes by that edge's shift.", "At the level (0/−1) the hole is localised on a single As (one with 6 Ca neighbours), though it is at the point of spreading. Its energy is taken from the orbital that it empties, in the distorted cell with that orbital filled, since r²SCAN would spread it out, and moves with the valence-band top from r²SCAN to HSE06. In our tests holes that spread this far over their neighbours came out 0.2 to 0.3 eV too deep in a cell of the usual size. It isn't known whether the defect can turn positive, since no starting structure put a second hole into the first one's distortion.", "At a charge of −1, it has 4 Ca at 2.71 Å, where Cl had 4 Ca at 2.86 Å. At a charge of 0 the defect has the localised hole. 37% of its orbital is on one As, with 11% on one S and 26% in all on three more As, up to 8.1 Å away. The first As's 6 bonds to Ca, of 2.84 to 2.88 Å, lengthen by between 0.03 and 0.07 Å.", "The following capture's numbers are only for information, and aren't settled, since the carrier is loosely trapped, and in GaN such a one's emission came out 0.8 eV too low. At a charge of 0 the defect can capture an electron from the conduction-band bottom, which frees 2.33 eV. The atoms then move, by 1.6 amu^½ Å in mass-weighted distance, and give 0.51 eV to phonons, so the emission peaks at 1.82 eV. Of that relaxation, 0.28 eV is the correction for the cell's size, mostly for the ions' polarisation beyond it. The motion and its forces are only those within the cell. By the forces that set off that motion, the phonons' mean energy is 33 meV, and so the Huang–Rhys factor is 15. That makes the band 0.30 eV wide at half its height in the cold, and 0.41 eV at 300 K. The two states' parabolas cross 1.6 eV up, which is the classical barrier to capture without light. Any error in HSE06's gap passes into these energies.", "Cl₂ is taken as no richer than at 1000 K and 1 bar, and all else is at 0 K. With the Fermi level less than 0.58 eV below the conduction-band bottom its energy is below zero, so it would form until it had pushed the Fermi level back.", "Only the nearest neighbours are listed, so longer bonds may be left out. HSE06 often makes so wide a gap too narrow, by a few tenths of an eV or, in the widest, by over 2 eV, so levels may lie further from one edge or both than is given, and one just inside the true gap may be missed. The edges' error also passes into the formation energies of charged states, and of those with a shallow or localised carrier."]}, "run_times": {"this_property": ["Our DFT code, r²SCAN single point, 2 runs (7 atoms): 3 s (54 k-points) and 5 s (256 k-points) on 4 vCPUs (Intel Xeon).", "Our DFT code, r²SCAN single point with band energies, 3 runs (7 atoms): from 3 s (54 k-points, bands at 3 k-points) to 6 s (54 k-points, bands at 36 k-points) on 4 vCPUs (Intel Xeon), summing to 13 s.", "Our DFT code, HSE06 single point (7 atoms, 54 k-points): 40 s on 16 vCPUs (Intel Xeon).", "Our DFT code, r²SCAN DFPT Γ-point phonons, permittivity and Born charges with their ground state (7 atoms, 5×5×5 k-mesh, 6×6×6 k-mesh for the field's response in a reduced basis): 52 s on 16 vCPUs (Intel Xeon).", "pydefect, finite-size charge corrections, 11 runs: 2 to 4 s each on 4 vCPUs (AMD EPYC), summing to 28 s.", "Its runs, timed or not, include those on the perfect crystal, and any on an element, but not those behind its hull of competing phases."]}}